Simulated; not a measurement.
{"formula": "ScPd2Si", "space_group": "Cmcm", "property": "plasma frequency and Fermi velocity", "method": {"name": "r²SCAN", "program": "The DFT code and BoltzTraP2 26.3.1", "known_error": "In our tests on 28 metals, its plasma frequencies missed the measured ones by 13% in the median and were mostly too high, most of all in the magnets Fe and FeSn, at 1.7 and 2.6 times the measured."}, "notes": ["BoltzTraP2 interpolated the bands from 770 irreducible k-points. The sums over the Fermi surface are at 300 K, without spin–orbit coupling. The plasma frequency is Drude's, unscreened. All electrons are taken to have one mean free path λ, which isn't calculated. Correlations that make electrons heavier are left out."], "caution": "The crystal's structure or ground state is in some doubt; see the notes after the results.", "values": {"plasma_frequency_eV": 3.87, "rms_fermi_velocity_1e5_m_per_s": 4.87, "resistivity_times_mean_free_path_1e-16_ohm_m2": 17.9, "lowest_plasma_frequency_eV": 2.86, "highest_plasma_frequency_eV": 5.25, "resistivity_times_mean_free_path_along_best_axis_1e-16_ohm_m2": 10.4, "resistivity_times_mean_free_path_along_worst_axis_1e-16_ohm_m2": 29.6}, "structure": {"cell": {"a": 3.653, "b": 9.874, "c": 7.049}, "sites": [["Sc", "4c", 0, 0.0483, 0.25], ["Pd", "8f", 0, 0.3592, 0.0522], ["Si", "4c", 0, 0.7664, 0.25]], "relaxed_in": "r²SCAN", "starting_structure": "a calculated one from the Open Quantum Materials Database"}, "ground_state": {"method": "r²SCAN", "program": "dft", "energy_above_hull_meV_per_atom": 12, "magnetic_order": "none"}, "notes_on_the_results": {"notes": ["The plasma frequency is 5.25 eV along a, 3.02 along c and 2.86 along b, with a root mean square of 3.87. On their own k-mesh, these sums have 0.38 states per eV and atom at the Fermi level.", "The resistivity times λ is 10.4 × 10⁻¹⁶ Ω m² along a, 26.2 along c and 29.6 along b, with a harmonic mean of 17.9.", "The remaining notes are on the crystal's structure and ground state.", "The crystal lies 12 meV per atom above another structure of this formula, one built by analogy with a form of LuPd₂Si, in space group Pnma."]}, "run_times": {"this_property": ["r²SCAN single point with band energies (8 atoms, 384 k-points, bands at 120 k-points): 10 s on 4 vCPUs (AMD EPYC).", "r²SCAN single point with band energies, 4 runs (8 atoms, 384 k-points): from 11 s (bands at 283 k-points) to 22 s (bands at 320 k-points) on 16 vCPUs (Intel Xeon), summing to 65 s.", "BoltzTraP2, band interpolation and Boltzmann transport, 3 runs (8 atoms, 6 bands): from 4 s (120 irreducible k-points) to 12 s (770 irreducible k-points) on 4 vCPUs, summing to 20 s.", "Together these used 19 vCPU-minutes."]}}